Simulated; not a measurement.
{"formula": "Mg5Pd4Pt", "space_group": "P4/mmm", "property": "relaxed structure and formation energy", "method": {"name": "r²SCAN", "program": "our DFT code", "known_error": "On alloys and other crystals with few anions or none in our tests, it missed measured formation enthalpies by 0.05 eV per atom and volumes by 1.5% on average. Its competing phases and elements may have used any of our builds. Put on one zero, their energies agreed within 0.13 meV per atom in nine of ten, but about one magnetic run in fifty ended in another state."}, "notes": ["A learned potential took the relaxation's first steps, and DFT finished it. No distortion of lower symmetry was looked for, except any that an order of spins or orbitals brings, so the crystal may be unstable against one.", "The values with spin–orbit coupling rest on a further run, with no atom moved. All the others leave it out. In our tests on six compounds, our DFT code and VASP differed by 0.01 eV per atom on average in the coupling's effect on the formation energy.", "The hull is built from a list of measured and predicted phases of these elements, in the same method. Most of those were relaxed by a learned potential and then loosely by DFT, which in a few left the potential's cell as it was.", "In our tests the cohesive energies of 22 transition metals missed by 0.4 eV per atom on average, and a compound carries its elements' errors in proportion.", "The states at the Fermi level are averaged over about 0.1 eV.", "A label such as Mg1 counts that element's sites, in the structure's order.", "The formation energy is relative to hcp Mg, fcc Pd (ferromagnetic in r²SCAN, unlike the real metal; the moments lower that metal by about 10 meV per Pd atom) and fcc Pt.", "Our list of phases has no other structure of this formula, so none was compared."], "caution": "Some of these results are doubtful; see the notes after them.", "values": {"formation_energy_eV_per_atom": -0.754, "energy_above_hull_meV_per_atom": 8, "cohesive_energy_eV_per_atom": 3.82, "band_gap_eV": 0.0, "states_at_fermi_level_per_eV_per_atom": 0.32, "unenhanced_sommerfeld_coefficient_mJ_per_K2_per_mol_of_atoms": 0.76, "density_g_per_cm3": 7.88, "volume_Å3_per_atom": 15.64, "magnetic_order": "none", "formation_energy_with_spin_orbit_eV_per_atom": -0.742, "band_gap_with_spin_orbit_eV": 0.0, "states_at_fermi_level_with_spin_orbit_per_eV_per_atom": 0.33, "dimensions_of_bonding": 3, "is_polar": false, "nearest_neighbours_Å": {"Mg–Pt": 2.72, "Mg–Pd": 2.73}, "neighbours": {"Mg1": "8 Pd at 2.73 Å and 6 Mg (2 at 3.05 and 4 at 3.21 Å)", "Mg2": "8 Pd at 2.73 Å and 6 Mg (1 at 3.05, 1 at 3.06 and 4 at 3.21 Å)", "Mg3": "4 Pt at 2.72 Å, 4 Pd at 2.74 Å and 6 Mg (1 at 3.00, 1 at 3.06 and 4 at 3.21 Å)", "Pd1": "8 Mg at 2.73 Å and 6 Pd (1 at 3.04, 1 at 3.05 and 4 at 3.21 Å)", "Pd2": "8 Mg (4 at 2.73 and 4 at 2.74 Å), 1 Pt at 3.04 Å and 5 Pd (1 at 3.04 and 4 at 3.21 Å)", "Pt": "8 Mg at 2.72 Å and 2 Pd at 3.04 Å"}, "shortest_distances_of_other_pairs_Å": {"Pt–Pt": 3.21}, "lowest_mixture_of_other_formulas": [{"formula": "MgPd", "space_group": "Pm-3m", "share_of_atoms": 0.6, "formation_energy_eV_per_atom": -0.717, "structure_is_from": "the Materials Project"}, {"formula": "Mg2PdPt", "space_group": "I4/mmm", "share_of_atoms": 0.4, "formation_energy_eV_per_atom": -0.829, "structure_is_from": "OQMD"}], "energy_above_that_mixture_meV_per_atom": 8}, "structure": {"cell": {"a": 3.207, "c": 15.212}, "sites": [["Mg", "1a", 0, 0, 0], ["Mg", "2g", 0, 0, 0.2004], ["Mg", "2g", 0, 0, 0.4015], ["Pd", "2h", 0.5, 0.5, 0.1002], ["Pd", "2h", 0.5, 0.5, 0.3003], ["Pt", "1d", 0.5, 0.5, 0.5]], "relaxed_in": "r²SCAN", "before_relaxation": {"source": "a calculated one from the Alexandria database", "space_group": "P4/mmm", "cell": {"a": 3.252, "c": 15.198}, "sites": [["Mg", "1a", 0, 0, 0], ["Mg", "2g", 0, 0, 0.2006], ["Mg", "2g", 0, 0, 0.4019], ["Pd", "2h", 0.5, 0.5, 0.1003], ["Pd", "2h", 0.5, 0.5, 0.3005], ["Pt", "1d", 0.5, 0.5, 0.5]]}}, "notes_on_the_results": {"notes": ["In a separate calculation of its elastic constants at 0 K, a strain lowered the structure's energy, so it came out mechanically unstable. These values are for it undistorted.", "The relaxed crystal is itself among the listed phases, one from Alexandria.", "No lower state came from starting with parallel or opposed spins. The first, coarse run had moments, which died in the relaxation."]}, "run_times": {"relaxation_and_ground_state": ["The learned potential PET-MAD, first guess at the structure, which DFT may not use (10 atoms): 15 s on 4 vCPUs (Intel Xeon).", "Our DFT code, r²SCAN single point, 6 runs (10 atoms): from 10 s (256 k-points, light settings) to 22 s (256 k-points, spin-polarised, light settings) on 4 vCPUs (AMD EPYC), summing to 1.7 min.", "Our DFT code, r²SCAN single point, 4 runs (20 atoms, 128 k-points, spin-polarised, light settings): 12 to 23 s each on 16 vCPUs, summing to 62 s.", "Our DFT code, r²SCAN relaxation, 3 runs (10 atoms, 8 steps): from 12 s to 23 s (both of those: 288 k-points, spin-polarised) on 16 vCPUs (AMD EPYC), summing to 53 s.", "Our DFT code, r²SCAN single point with band energies (10 atoms, 288 k-points, bands at 145 k-points): 9 s on 16 vCPUs (AMD EPYC).", "Our DFT code, r²SCAN single point with density of states (10 atoms, 162 k-points, 1,296-point k-mesh for the density of states): 22 s on 4 vCPUs (AMD EPYC).", "Our DFT code, r²SCAN+SOC single point with density of states (10 atoms, 162 k-points, 1,296-point k-mesh for the density of states): 27 s on 16 vCPUs (AMD EPYC).", "Together these used 50 vCPU-minutes."]}}